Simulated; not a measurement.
{"formula": "Y8Cu", "space_group": "P-62m", "property": "orbital make-up of the electronic states", "method": {"name": "r²SCAN, with Löwdin's projections of the states", "program": "our DFT code", "known_error": "In our tests on 61 crystals, our DFT code and VASP agreed within 0.05 eV on a centre and 1 point on a share nine times in ten, but another choice of orbitals often changes a share by 10 to 60% of itself, and typically moves a centre by 0.1 eV, or by 0.3 for an early metal's d and 0.7 for a metal's p."}, "notes": ["Our DFT code projects the states on free atoms' orbitals, made orthogonal by Löwdin's method, and our own script averages over energy, so counts and shares are approximate.", "A shell's centre is the mean energy of the middle 80% of its filled states, over all its element's atoms, and its marks are the means around their 10% and 90% points. Its count includes its share of the bonds, so a formally empty shell has one too.", "Energies are from the Fermi level, and states are counted down to −12 eV, or −17 for Y 4d. A shell may have gaps between its marks, so its centre is a mean and needn't be a level. Weight in a distant band can pull a mark far out, and the centre too.", "Densities of states are of both spins, and are converged to about 5%, except beside narrow peaks and in dips. Those at the Fermi level are averaged over about 0.1 eV, so beside a steep edge they take in its tail.", "The rest of the states lies in shells that aren't named, such as most elements' outer s, or in no orbital, as between the atoms. Most metals' empty p shells aren't projected on, so their neighbours' counts and shares take in part of that weight.", "The d shell of Y is wide enough to take in part of the neighbours' states, so its weight in the filled states and at the Fermi level can be too high.", "The remaining notes are on the crystal's structure and ground state.", "r²SCAN can give a metal moments that are too large, or that the real one lacks, and can choose the wrong order."], "values": {"filled_shells": {"Y 4d": {"electrons_per_atom": 2.1, "centre_eV": -0.91, "lower_mark_eV": -2.3, "upper_mark_eV": -0.2}, "Cu 3d": {"electrons_per_atom": 9.7, "centre_eV": -3.23, "lower_mark_eV": -3.4, "upper_mark_eV": -3.0}}, "states_at_the_fermi_level_per_eV_per_atom": 0.51, "mean_states_per_eV_per_atom_in_ranges_from_the_fermi_level": {"−1.5 to 0 eV": 1.13, "−0.3 to 0 eV": 1.23, "0 to 0.3 eV": 0.66, "0 to 1.5 eV": 1.11}, "shares_at_the_fermi_level_percent": {"Y 4d": 83, "Cu 3d": 1, "the rest": 17}, "states_at_the_fermi_level_per_eV_per_atom_of_its_element": {"Y 4d": 0.47, "Cu 3d": 0.035}}, "structure": {"cell": {"a": 9.318, "c": 3.651}, "sites": [["Y", "2c", "1/3", "2/3", 0], ["Y", "3f", 0.2451, 0, 0], ["Y", "3g", 0.6102, 0, 0.5], ["Cu", "1b", 0, 0, 0.5]], "relaxed_in": "r²SCAN", "starting_structure": "a calculated one from the Open Quantum Materials Database"}, "ground_state": {"method": "r²SCAN", "program": "our DFT code", "energy_above_hull_meV_per_atom": 21, "magnetic_order": "antiferromagnetic"}, "notes_on_the_results": {"notes": ["Within 1.5 eV of the Fermi level the density of states, per eV and atom and averaged over about 0.1 eV, is highest (2.06) at +0.85 eV. It stays above half of that from +0.48 to +1.03 eV. Within 1.5 eV of the Fermi level it is lowest (0.49) at +0.05 eV."]}, "run_times": {"this_property": ["Our DFT code, r²SCAN single point with density of states, 2 runs (9 atoms, 250 k-points, 1,152-point k-mesh for the density of states, spin-polarised): 84 to 95 s each on 16 vCPUs (AMD EPYC)."]}}